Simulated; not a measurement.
{"material": "amorphous SiO₂/largely crystalline HfO₂ with an oxide layer of 75% Ba and 25% Po", "family": "dipole layers between amorphous silica and largely crystalline hafnia", "design": {"dopant": "Ba", "codopant": "Po", "share": 25}, "added_cations_1e14_per_cm2": {"Ba": 5.44, "Po": 1.81}, "method": "Learned potentials made this structure. NEP89 quenched the two films, and PET-MAD relaxed them, and then, with every mass set to 25 u, melted the middle of the stack at 5000 K, held it at 3200 K for 4.5 ps, cooled it to 1400 K in 9 ps and then to 100 K, and relaxed it. r²SCAN at 500 eV (PAW, Γ point, dipole correction) then relaxed it for up to 12 steps, towards 0.12 eV/Å. Atoms tagged 0 stayed where the potentials put them, and those tagged 2 moved as one body. The undoped stacks' and crystalline oxides' values were calculated beforehand in the DFT code, with the same PAW files. A threshold shift is the vacuum step of a blank, which is the same stack with a layer of HfO₂, less this stack's.", "check_against_measurements": "This method missed its check: for six elements, differences between mean shifts were 0.32 V off, where 0.25 was allowed and predicting no change gives 0.44. That supports a large change's direction, and not its size. The other quantities are unchecked. No measured shift was compared for Ba. No measured shift was compared for Po.", "limits": "There is no silicon channel, gate metal or fixed charge, and the layer was put at the interface by hand. The potentials have no explicit long-range electrostatics. PET-MAD's energies favour large dipoles more than r²SCAN's do, so it probably exaggerates differences between layers. The slab's free faces can set its gap. The melt's height is fixed by an assumed volume for each oxide, which the added thickness mostly repeats.", "note": "This is one small glass. Its step scatters from glass to glass by 0.6 to 1.2 V, depending on the layer, so only the mean of many is a prediction. A state's shares are as the DFT code divides it among the atoms, and another division would give other shares.", "zero_of_the_shifts": "The blank only adds HfO₂ to HfO₂, which should shift nothing, yet its vacuum step lies 0.26 ± 0.05 V from that of the stack with no layer, for an unknown cause. So the zero of these shifts is unsure by about that much, and those from the blank were mostly more negative than the measured ones.", "threshold_shift_of_all_cells_V": {"mean": -1.208, "standard_error": 0.083, "cells": 128, "mean_from_the_stack_with_no_layer": -0.944}, "r2SCAN": {"vacuum_step_hafnia_less_silica_eV": -0.029, "slab_gap_eV": 1.996, "highest_filled_state_shares": {"O": 0.95, "Si": 0.0, "Hf": 0.05, "Ba": 0.0, "Po": 0.0}, "lowest_empty_state_shares": {"O": 0.47, "Si": 0.03, "Hf": 0.03, "Ba": 0.03, "Po": 0.45}, "threshold_shift_V": -0.719, "largest_force_left_eV_per_angstrom": 0.043, "dopants": {"Ba": {"effective_coordination_number": 6.27, "oxygen_bond_angstrom": 2.741, "share_of_its_oxygens_on_Si": 0.5, "share_of_its_oxygens_on_Hf": 0.64}, "Po": {"effective_coordination_number": 3.5, "oxygen_bond_angstrom": 2.062, "share_of_its_oxygens_on_Si": 0.43, "share_of_its_oxygens_on_Hf": 0.57}}, "Si_O_Si_bridges": 41, "oxygens_on_one_Si": 14, "O_O_bonds": 0}, "structure_from_the_learned_potentials": {"cell_angstrom": [10.5, 10.5, 29.0], "elements": "O Si Si O Si Si O O O O O O O O Si Si O Si O O Si O Si O O O O O O O O O Si Si Si Si O Si O O O O O O O O O Si Si Si O O Si O Si Si Si O O Si O Si O O O O O O O O Si O O O O Hf O Hf Hf O O Hf O O Hf O O O O O O O O O Hf O O O O Hf Hf O Hf Hf Hf O O Hf O Hf O O Hf Hf Hf O Hf O Hf Hf O Hf O O O O O O O O O O O O Hf O O Hf O O Hf Hf O O Ba O Po O O O O Po Ba Ba O O O O Ba Ba Ba O", "tags": "001111010100100111101010100001111000001110011111100001000101111000001001212112212111211222221112121212211222212222211212111111122121111222211212111111111111111111", "positions_angstrom": [[3.792, 8.636, 7.435], [7.759, 6.128, 5.702], [9.783, 2.469, 9.384], [7.131, 8.173, 10.708], [0.442, 8.461, 8.779], [10.002, 10.437, 10.97], [2.529, 9.743, 5.506], [4.407, 5.006, 9.639], [0.84, 8.974, 7.309], [9.998, 7.181, 8.802], [9.82, 1.981, 7.837], [0.315, 0.647, 5.817], [9.882, 2.128, 13.46], [5.934, 2.507, 5.411], [5.158, 8.145, 8.176], [7.081, 9.704, 11.036], [4.92, 9.096, 14.615], [3.147, 1.317, 8.822], [5.668, 2.592, 9.943], [5.305, 6.587, 7.794], [10.076, 3.759, 13.136], [7.894, 6.068, 7.313], [5.126, 3.894, 10.702], [7.062, 10.428, 5.365], [8.225, 2.737, 9.924], [6.581, 5.103, 5.253], [7.075, 1.338, 7.563], [5.059, 8.904, 5.128], [7.426, 7.683, 5.293], [4.586, 8.291, 9.719], [10.44, 1.409, 10.461], [6.439, 0.15, 9.848], [8.094, 4.199, 10.673], [0.003, 4.905, 5.84], [1.467, 10.311, 6.59], [2.9, 5.617, 5.635], [6.392, 8.9, 7.433], [5.436, 4.038, 5.719], [4.063, 3.881, 11.901], [3.026, 8.814, 11.795], [10.476, 3.838, 9.594], [0.161, 3.307, 5.687], [8.515, 2.015, 5.514], [6.558, 4.562, 11.19], [1.113, 3.939, 12.71], [9.605, 4.549, 14.499], [2.752, 2.564, 9.694], [5.927, 10.203, 13.998], [6.067, 1.396, 8.885], [7.073, 1.446, 5.945], [10.377, 5.223, 7.439], [4.625, 1.343, 8.143], [3.629, 8.592, 5.799], [8.415, 5.374, 9.623], [6.535, 8.962, 5.794], [9.963, 1.967, 6.217], [4.356, 5.309, 8.058], [9.014, 4.264, 12.008], [9.2, 5.596, 5.119], [4.487, 2.008, 15.156], [3.107, 0.026, 9.88], [3.158, 8.962, 10.175], [10.151, 9.542, 9.629], [1.372, 5.433, 5.167], [4.016, 4.548, 5.048], [2.956, 5.472, 7.26], [5.168, 4.098, 7.334], [2.117, 0.875, 7.664], [6.165, 9.834, 12.432], [3.246, 7.139, 5.227], [9.157, 5.873, 8.292], [9.745, 10.181, 15.391], [4.341, 7.632, 23.952], [0.61, 0.777, 18.95], [0.844, 10.446, 23.908], [6.045, 9.153, 19.282], [4.216, 9.305, 20.195], [0.843, 3.827, 22.418], [4.344, 9.078, 22.43], [0.781, 3.775, 20.247], [6.095, 5.242, 21.936], [2.642, 3.959, 19.617], [3.276, 3.991, 17.635], [6.427, 8.805, 17.323], [4.342, 3.826, 22.42], [7.275, 10.249, 14.926], [5.512, 2.901, 16.012], [6.095, 10.492, 21.946], [0.842, 5.192, 23.893], [7.84, 10.446, 23.907], [7.845, 5.193, 23.893], [2.593, 5.24, 21.937], [7.916, 4.267, 20.326], [10.086, 8.858, 17.802], [2.443, 5.769, 17.112], [7.84, 2.388, 23.948], [8.491, 10.405, 11.488], [7.84, 7.633, 23.951], [3.237, 1.846, 19.248], [6.092, 6.488, 23.523], [10.266, 6.21, 15.381], [4.341, 2.386, 23.951], [0.843, 9.08, 22.433], [2.551, 0.0, 19.77], [3.648, 9.287, 16.226], [2.593, 2.712, 22.135], [9.593, 7.965, 22.141], [7.843, 9.079, 22.431], [9.591, 10.492, 21.951], [3.066, 4.726, 13.737], [6.092, 7.965, 22.14], [2.592, 10.493, 21.948], [9.592, 6.487, 23.523], [9.591, 1.245, 23.532], [2.592, 6.488, 23.523], [5.188, 1.158, 13.935], [4.93, 2.239, 17.97], [0.843, 2.388, 23.947], [9.662, 9.942, 19.503], [6.092, 1.241, 23.529], [0.864, 9.115, 20.312], [8.214, 9.148, 16.533], [0.402, 7.652, 14.141], [2.523, 9.765, 17.92], [4.477, 4.062, 20.352], [6.194, 3.817, 18.287], [3.62, 7.325, 16.732], [9.592, 2.713, 22.137], [4.347, 10.444, 23.904], [2.281, 5.86, 19.104], [4.344, 5.192, 23.893], [6.123, 6.927, 19.203], [4.082, 0.932, 16.357], [5.775, 0.625, 18.69], [0.752, 10.43, 16.921], [9.593, 5.24, 21.935], [6.091, 2.713, 22.136], [7.841, 3.827, 22.418], [2.593, 7.966, 22.14], [2.583, 6.334, 12.489], [6.189, 5.081, 19.858], [2.592, 1.243, 23.53], [7.883, 9.158, 20.182], [0.843, 7.632, 23.952], [1.839, 4.954, 10.227], [0.371, 5.908, 17.228], [1.149, 7.828, 12.304], [3.259, 2.785, 14.455], [8.618, 0.328, 17.867], [0.566, 9.968, 12.102], [1.874, 8.1, 9.565], [9.003, 1.569, 15.24], [2.412, 1.491, 12.215], [5.389, 7.101, 12.269], [0.158, 1.876, 16.408], [4.686, 5.55, 14.319], [8.564, 7.258, 15.872], [1.799, 5.429, 15.165], [10.432, 6.464, 19.784], [9.297, 2.842, 18.822], [6.055, 5.875, 16.376], [1.958, 9.762, 15.446]]}, "structure_after_r2SCAN": {"cell_angstrom": [10.5, 10.5, 29.0], "elements": "O Si Si O Si Si O O O O O O O O Si Si O Si O O Si O Si O O O O O O O O O Si Si Si Si O Si O O O O O O O O O Si Si Si O O Si O Si Si Si O O Si O Si O O O O O O O O Si O O O O Hf O Hf Hf O O Hf O O Hf O O O O O O O O O Hf O O O O Hf Hf O Hf Hf Hf O O Hf O Hf O O Hf Hf Hf O Hf O Hf Hf O Hf O O O O O O O O O O O O Hf O O Hf O O Hf Hf O O Ba O Po O O O O Po Ba Ba O O O O Ba Ba Ba O", "tags": "001111010100100111101010100001111000001110011111100001000101111000001001212112212111211222221112121212211222212222211212111111122121111222211212111111111111111111", "positions_angstrom": [[3.792, 8.636, 7.435], [7.759, 6.128, 5.702], [9.81, 2.496, 9.377], [7.228, 8.222, 10.638], [0.463, 8.456, 8.782], [10.077, 10.484, 10.939], [2.529, 9.743, 5.506], [4.438, 5.026, 9.639], [0.84, 8.974, 7.309], [10.025, 7.171, 8.813], [9.82, 1.981, 7.837], [0.315, 0.647, 5.817], [9.878, 2.223, 13.431], [5.934, 2.507, 5.411], [5.158, 8.145, 8.176], [7.169, 9.749, 10.985], [5.166, 9.181, 14.594], [3.146, 1.325, 8.821], [5.699, 2.632, 9.901], [5.305, 6.587, 7.794], [10.139, 3.828, 13.122], [7.894, 6.068, 7.313], [5.17, 3.915, 10.69], [7.062, 10.428, 5.365], [8.271, 2.75, 9.965], [6.581, 5.103, 5.253], [7.075, 1.338, 7.563], [5.059, 8.904, 5.128], [7.426, 7.683, 5.293], [4.6, 8.312, 9.723], [10.528, 1.449, 10.421], [6.444, 0.176, 9.838], [8.135, 4.223, 10.688], [0.003, 4.905, 5.84], [1.467, 10.311, 6.59], [2.9, 5.617, 5.635], [6.392, 8.9, 7.433], [5.436, 4.038, 5.719], [4.098, 3.877, 11.876], [3.059, 8.866, 11.81], [10.46, 3.894, 9.554], [0.161, 3.307, 5.687], [8.515, 2.015, 5.514], [6.594, 4.563, 11.208], [1.182, 3.972, 12.69], [9.713, 4.669, 14.474], [2.765, 2.583, 9.678], [6.145, 10.297, 13.952], [6.068, 1.41, 8.874], [7.073, 1.446, 5.945], [10.377, 5.223, 7.439], [4.625, 1.343, 8.143], [3.629, 8.592, 5.799], [8.392, 5.394, 9.617], [6.535, 8.962, 5.794], [9.963, 1.967, 6.217], [4.356, 5.309, 8.058], [9.079, 4.358, 11.999], [9.2, 5.596, 5.119], [4.756, 2.138, 15.079], [3.118, 0.046, 9.888], [3.176, 8.986, 10.184], [10.196, 9.567, 9.612], [1.372, 5.433, 5.167], [4.016, 4.548, 5.048], [2.956, 5.472, 7.26], [5.168, 4.098, 7.334], [2.117, 0.875, 7.664], [6.297, 9.858, 12.394], [3.246, 7.139, 5.227], [9.157, 5.873, 8.292], [9.969, 10.387, 15.303], [4.657, 7.976, 23.822], [0.914, 1.1, 18.8], [1.16, 10.791, 23.777], [6.352, 9.439, 19.207], [4.51, 9.618, 20.063], [1.159, 4.171, 22.287], [4.66, 9.422, 22.3], [1.102, 4.083, 20.124], [6.411, 5.586, 21.805], [2.966, 4.196, 19.507], [3.538, 4.19, 17.487], [6.715, 9.087, 17.248], [4.658, 4.17, 22.289], [7.514, 10.38, 14.837], [5.822, 3.043, 15.869], [6.411, 10.836, 21.815], [1.158, 5.536, 23.762], [8.156, 10.79, 23.776], [8.161, 5.537, 23.762], [2.909, 5.584, 21.806], [8.23, 4.577, 20.169], [10.364, 9.114, 17.725], [2.663, 5.924, 16.992], [8.156, 2.732, 23.818], [8.557, 10.489, 11.415], [8.156, 7.977, 23.821], [3.562, 2.111, 19.133], [6.408, 6.832, 23.392], [10.447, 6.294, 15.365], [4.657, 2.73, 23.82], [1.159, 9.424, 22.302], [2.841, 0.282, 19.656], [3.839, 9.49, 16.149], [2.909, 3.056, 22.005], [9.909, 8.31, 22.01], [8.159, 9.423, 22.301], [9.907, 10.836, 21.82], [3.189, 4.786, 13.68], [6.408, 8.309, 22.009], [2.908, 10.837, 21.818], [9.908, 6.831, 23.392], [9.907, 1.589, 23.401], [2.908, 6.832, 23.392], [5.402, 1.25, 13.855], [5.262, 2.497, 17.865], [1.159, 2.732, 23.817], [9.95, 10.298, 19.411], [6.408, 1.585, 23.399], [1.162, 9.466, 20.183], [8.512, 9.319, 16.468], [0.632, 7.792, 14.177], [2.756, 9.999, 17.813], [4.8, 4.354, 20.212], [6.461, 4.155, 18.114], [3.786, 7.512, 16.58], [9.908, 3.057, 22.006], [4.663, 10.788, 23.774], [2.614, 6.101, 18.956], [4.66, 5.536, 23.762], [6.43, 7.232, 19.092], [4.38, 1.094, 16.306], [6.134, 0.921, 18.589], [0.99, 10.713, 16.812], [9.909, 5.584, 21.805], [6.407, 3.057, 22.006], [8.157, 4.172, 22.288], [2.909, 8.31, 22.01], [2.664, 6.371, 12.389], [6.502, 5.382, 19.73], [2.908, 1.587, 23.4], [8.199, 9.472, 20.062], [1.159, 7.977, 23.821], [1.867, 4.942, 10.225], [0.553, 5.958, 17.197], [1.226, 7.858, 12.306], [3.473, 2.875, 14.428], [8.96, 0.624, 17.707], [0.621, 9.991, 12.068], [1.897, 8.115, 9.58], [9.144, 1.728, 15.277], [2.45, 1.494, 12.305], [5.465, 7.203, 12.237], [0.384, 2.142, 16.235], [4.782, 5.658, 14.244], [8.791, 7.408, 15.867], [1.929, 5.538, 15.078], [10.818, 6.821, 19.711], [9.704, 3.271, 18.642], [6.238, 6.192, 16.285], [2.205, 10.04, 15.305]]}, "run_times": ["melt and quench of 2 cells with the learned potential PET-MAD, 64 runs (162 atoms): 1,970 to 12,846 s each on 4 vCPUs (AMD EPYC, Intel Xeon).", "r²SCAN relaxation, 128 runs (162 atoms): 371 to 2,532 s each on 16 vCPUs (AMD EPYC, Intel Xeon).", "HSE06 single point, 4 runs (162 atoms): 584 to 1,464 s each on 16 vCPUs (AMD EPYC, Intel Xeon)."]}